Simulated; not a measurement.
{"material": "rutile TiO₂ with 1 Dy for Ti and 1 interstitial H in 16 formula units, in the lowest arrangement found, stress-free", "wanted": "its energy against competing phases", "series": ["rutile TiO₂ with 1 M for Ti and 1 interstitial H in 16 formula units, in the lowest arrangement found, stress-free: M changes", "rutile TiO₂ with n times 1 Dy for Ti and 1 interstitial H, in the lowest arrangement found, stress-free: the share changes", "rutile TiO₂ with 1 Dy for Ti in 16 formula units, made neutral, in the lowest arrangement found, stress-free: what makes it neutral changes"], "method": "Plane-wave PAW DFT in VASP 6.6.1 (a patched build, r10), at 0 K and without spin, in a neutral periodic cell, Ti₁₅DyHO₃₂. It has a cutoff of 600 eV, mostly the GW potentials, a correction for Pulay stress, and 8 k-points, moved a quarter of a step off Γ. The 4f shell of Dy is held in the core. The learned potential PET-MAD relaxed all 10 distinct arrangements of the added and missing atoms. It then searched for distortions from 214 shaken starts, and PBEsol relaxed its lowest 6 minima and went on from the lowest. The arrangements had two searches, of which the second and longer favoured symmetric ones, and replaced the first only if PBEsol put it 3 meV per formula unit lower. Each functional relaxed the atoms and the lattice itself, and went on downhill wherever a vibration at Γ was unstable, alone or with a strain, whose stiffness was taken from the learned potential. So only distortions with this cell's period were tried. Each other phase has its own search and relaxations, in a cell and on a k-mesh of its own. HSE06's energies are for the r²SCAN+rVV10 structures, as PBEsol's on a fine k-mesh plus the hybrid's change from it on a coarse one.", "definitions": "A formula unit is that of the undoped host, TiO₂, with its share of any added or missing atoms. Energies have no zero-point or thermal part, and no surfaces. A cell's framework is the bonds of the cations on Ti's sites, up to 1.3 times each one's mean length. The cell counts as its phase while it keeps most of the ideal framework's bonds, gains few others, and keeps roughly its shape, so it may be tilted, distorted, or rebuilt around a dopant. Coordinations are Hoppe's effective ones.", "known_errors": ["Against measurements, where the first method is judged by marks that were set beforehand.", "The enthalpy from undoped rutile to anatase, brookite and α-PbO₂-type TiO₂, in r²SCAN+rVV10, PBEsol, the LDA and HSE06: 3 changes are off by 169%, 287%, 240% and 305% of their mean size (mark 50%); the sign is right in 0, 0, 0 and 0 of 3 (mark 100%). That misses.", "Every method here puts undoped anatase, brookite and α-PbO₂-type TiO₂ below rutile, though all three are measured to lie above it.", "In four cases, finer k-meshes moved these energies by up to 1.5 meV per formula unit (6% of that difference), and HSE06's by up to 4 meV (1% of that one).", "A doped cell is one arrangement, and not an average over them. So the arrangement, and the cell's shape, can decide the sign of a change, and of a trend with the share.", "The learned potential slightly favours polar forms. Of the first 135 cells that were searched again from another seed, two ended lower, by 1 and 4 meV per formula unit. "], "the anatase phase's energy over the rutile one's, in meV per formula unit": {"r²SCAN+rVV10": 7.3, "PBEsol": -50.8, "LDA": -22.2, "HSE06": -83.0, "methods_agree_on_the_sign": "no"}, "changes": {"from": "rutile TiO₂, stress-free", "the anatase phase's energy over the rutile one's, in meV per formula unit": {"r²SCAN+rVV10": 11.6, "PBEsol": 12.0, "LDA": 12.4, "HSE06": 8.3, "methods_agree_on_the_sign": "yes"}}, "each_phase_in_r²SCAN+rVV10": {"rutile": {"space_group": "P1", "a_b_c_A": [4.586, 4.661, 2.992], "volume_per_formula_unit_A3": 31.97, "mean_bond_A_and_coordination": {"Ti": [1.951, 5.8], "Dy": [2.194, 6.0], "H": [0.98, 1.0]}, "framework's_bonds": {"ideal": 96, "lost": 0, "new": 0}, "largest_shift_from_an_ideal_site_A": 0.34, "HSE06_gap_eV": 3.49}, "anatase": {"space_group": "Pm", "a_b_c_A": [3.799, 3.795, 9.723], "volume_per_formula_unit_A3": 35.04, "mean_bond_A_and_coordination": {"Ti": [1.944, 5.8], "Dy": [2.18, 5.9], "H": [0.972, 1.0]}, "framework's_bonds": {"ideal": 96, "lost": 1, "new": 0}, "largest_shift_from_an_ideal_site_A": 0.56, "HSE06_gap_eV": 3.72}}, "run_times": ["a search with the learned potential PET-MAD, 2 runs (49 atoms): 293 to 376 s each on 16 vCPUs (AMD EPYC).", "a search with the learned potential PET-MAD, 2 runs (49 atoms): 379 to 458 s each on 32 vCPUs (AMD EPYC).", "PBEsol relaxation in VASP, 14 runs (49 atoms): 250 to 1,425 s each on 32 vCPUs (AMD EPYC, Intel Xeon).", "PBEsol forces on displaced atoms in VASP, 32 runs (49 atoms): 1,098 to 3,819 s each on 32 vCPUs (AMD EPYC, Intel Xeon).", "r²SCAN+rVV10 relaxation in VASP, 4 runs (49 atoms): 860 to 1,884 s each on 32 vCPUs (AMD EPYC, Intel Xeon).", "PBEsol permittivity and Born charges by perturbation theory in VASP, 3 runs (49 atoms): 1,763 to 5,136 s each on 32 vCPUs (AMD EPYC, Intel Xeon).", "r²SCAN+rVV10 forces on displaced atoms in VASP, 18 runs (49 atoms): 837 to 1,845 s each on 32 vCPUs (AMD EPYC, Intel Xeon).", "r²SCAN+rVV10 relaxation under constant forces in VASP, 8 runs (49 atoms): 1,076 to 5,592 s each on 32 vCPUs (AMD EPYC, Intel Xeon).", "r²SCAN+rVV10 levels on a fine mesh in VASP (49 atoms): 1,274 s on 32 vCPUs (AMD EPYC).", "PBEsol relaxation under constant forces in VASP, 3 runs (49 atoms): 956 to 1,303 s each on 32 vCPUs (AMD EPYC, Intel Xeon).", "PBEsol levels on a fine mesh in VASP, 3 runs (49 atoms): 755 to 1,098 s each on 32 vCPUs (AMD EPYC, Intel Xeon).", "LDA relaxation in VASP, 3 runs (49 atoms): 220 to 1,099 s each on 32 vCPUs (AMD EPYC, Intel Xeon).", "LDA forces on displaced atoms in VASP, 16 runs (49 atoms): 209 to 2,610 s each on 32 vCPUs (AMD EPYC, Intel Xeon).", "LDA permittivity and Born charges by perturbation theory in VASP (49 atoms): 4,174 s on 32 vCPUs (Intel Xeon).", "LDA relaxation under constant forces in VASP, 3 runs (49 atoms): 197 to 1,272 s each on 32 vCPUs (AMD EPYC, Intel Xeon).", "LDA levels on a fine mesh in VASP (49 atoms): 688 s on 32 vCPUs (AMD EPYC).", "HSE06 single point in VASP, 2 runs (49 atoms): 1,938 to 1,990 s each on 32 vCPUs (AMD EPYC, Intel Xeon).", "dielectric-dependent hybrid single point in VASP (49 atoms): 1,772 s on 32 vCPUs (AMD EPYC)."]}